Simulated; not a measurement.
{"formula": "C5H5Br2N", "space_group": "Pca2_1", "property": "relaxed structure and formation energy", "method": {"name": "r²SCAN+rVV10", "program": "dft", "known_error": "On molecular and organic crystals with hydrogen in our tests, none with a Hubbard U, it put 14 formation energies 0.1 eV per atom below their measured enthalpies, and made volumes 5% too small, on average. Its competing phases and elements may have used any of our builds. Put on one zero, their energies agreed within 0.13 meV per atom in nine of ten, but about one magnetic run in fifty ended in another state."}, "notes": ["The hull is built from a list of measured and predicted phases of these elements, in the same method. Most of those were relaxed by a learned potential and then loosely by DFT, which in a few left the potential's cell as it was.", "The formation energy leaves out zero-point energy, which matters with so much hydrogen, and in our tests those of compounds rich in N–H bonds lay 0.06 to 0.19 eV per atom below their measured enthalpies.", "The cohesive energy is relative to free atoms, and not to free molecules.", "An organic compound can lie far above the hull and still keep, since its bonds change only over high barriers.", "The groups are judged by their atoms' distances, and leave out bonds to metals.", "A label such as C1 counts that element's sites, in the structure's order.", "The formation energy is relative to graphite, H₂ molecules, N₂ molecules and solid Br₂.", "Our list of phases has no other structure of this formula, so none was compared.", "In a crystal of molecules, the gap in r²SCAN+rVV10 was typically 35 to 45% narrower than by G₀W₀ in our tests."], "structure": {"cell": {"a": 14.057, "b": 4.503, "c": 10.609}, "sites": [["C", "4a", 0.0689, 0.1369, 0], ["C", "4a", 0.1297, 0.9226, 0.0456], ["C", "4a", 0.1325, 0.0903, 0.7964], ["C", "4a", 0.194, 0.7927, 0.9626], ["C", "4a", 0.1965, 0.878, 0.8369], ["H", "4a", 0.019, 0.3653, 0.847], ["H", "4a", 0.0174, 0.254, 0.0571], ["H", "4a", 0.1256, 0.8604, 0.144], ["H", "4a", 0.2436, 0.6239, 0.9943], ["H", "4a", 0.2473, 0.7796, 0.7729], ["N", "4a", 0.0714, 0.2129, 0.8778], ["Br", "4a", 0.1006, 0.3593, 0.326], ["Br", "4a", 0.1256, 0.2163, 0.6275]], "relaxed_in": "r²SCAN+rVV10", "before_relaxation": {"source": "a measured one from the Crystallography Open Database", "space_group": "Pca2_1", "cell": {"a": 14.256, "b": 4.606, "c": 10.758}, "sites": [["C", "4a", 0.0675, 0.1275, 0], ["C", "4a", 0.1293, 0.9272, 0.0451], ["C", "4a", 0.1326, 0.0954, 0.8024], ["C", "4a", 0.1937, 0.811, 0.9646], ["C", "4a", 0.1968, 0.8973, 0.8416], ["H", "4a", 0.022, 0.331, 0.8537], ["H", "4a", 0.024, 0.213, 0.0467], ["H", "4a", 0.127, 0.879, 0.1297], ["H", "4a", 0.239, 0.68, 0.9827], ["H", "4a", 0.24, 0.835, 0.7827], ["N", "4a", 0.0699, 0.208, 0.8802], ["Br", "4a", 0.0986, 0.3744, 0.328], ["Br", "4a", 0.1268, 0.2243, 0.6362]]}}, "values": {"formation_energy_eV_per_atom": -0.084, "energy_above_hull_meV_per_atom": 233, "cohesive_energy_eV_per_atom": 4.54, "band_gap_eV": 2.77, "gap_is_direct": true, "least_direct_gap_eV": 2.77, "density_g_per_cm3": 2.36, "volume_Å3_per_atom": 12.91, "magnetic_order": "none", "covalent_groups_of_non_metals_per_formula_unit": {"C5H5BrN": 1}, "dimensions_of_bonding": 0, "is_polar": true, "nearest_neighbours_Å": {"H–N": 1.06, "C–H": 1.08, "C–N": 1.34, "C–Br": 1.88, "H–Br": 2.1}, "neighbours": {"C1": "1 H at 1.08 Å, 1 N at 1.34 Å and 1 C at 1.38 Å (N–C–C 120°)", "C2, C4 and C5": "1 H at 1.08 Å and 2 C at 1.38 to 1.39 Å (C–C–C 118 to 121°)", "C3": "1 N at 1.34 Å, 1 C at 1.38 Å (N–C–C 120°) and 1 Br at 1.88 Å", "H1": "1 N at 1.06 Å, facing 1 Br at 2.10 Å (N–H···Br 167°)", "H2, H3, H4 and H5": "1 C at 1.08 Å", "N": "1 H at 1.06 Å and 2 C at 1.34 Å (C–N–C 122°)", "Br1": "1 H at 2.10 Å", "Br2": "1 C at 1.88 Å"}, "lowest_mixture_of_other_formulas": [{"formula": "NH4Br", "space_group": "P-43m", "share_of_atoms": 0.462, "formation_energy_eV_per_atom": -0.6, "structure_is_from": "the Materials Project"}, {"formula": "C", "share_of_atoms": 0.385}, {"formula": "HBr", "space_group": "Cmc2_1", "share_of_atoms": 0.154, "formation_energy_eV_per_atom": -0.264, "structure_is_from": "the Materials Project"}], "energy_above_that_mixture_meV_per_atom": 233}, "measured": ["Measured at an unlisted temperature: a = 14.256 Å, b = 4.606 Å and c = 10.758 Å (Rumyantsev et al., The Journal of Physical Chemistry A, 2015; COD 1520293). The relaxed volume is 4.9% smaller. In the measured cell, the relaxed fractional coordinates put every atom but H within 0.10 Å of its measured place, and every H within 0.31 Å. A measured place of H is often rough, above all where it was found with X-rays, which hardly see H and put it too near the atom that it is bonded to.", "Measured: volume 13.59 Å³/atom (293 K, diffraction).", "Measured: volume 13.58 Å³/atom (297 K, diffraction)."], "notes_on_the_results": {"notes": ["DFT reaches this structure both by itself and after a learned potential has taken the relaxation's first steps. No distortion of lower symmetry was looked for, except any that an order of spins or orbitals brings, so the crystal may be unstable against one.", "The strongest bonds, judged by their lengths, form separate C₅H₅NBr groups and single Br atoms, and the shortest contact between those is H–Br at 2.10 Å. Between atoms other than H it is N–Br at 3.14 Å.", "The relaxed crystal is itself among the listed phases, and the Materials Project or the COD lists a sample in its space group.", "No moments survive from a start with parallel spins.", "The band gap is direct, at Γ."]}, "run_times": {"relaxation_and_ground_state": ["The learned potential PET-MAD, first guess at the structure, which DFT may not use (52 atoms): 33 s on 4 vCPUs (AMD EPYC).", "r²SCAN+rVV10 single point, 2 runs (52 atoms, 16 k-points, spin-polarised): 10 to 30 s each on 16 vCPUs.", "r²SCAN+rVV10 relaxation, 5 runs (52 atoms): from 11 s (12 k-points, 6 steps) to 67 s (16 k-points, 11 steps) on 16 vCPUs, summing to 1.9 min.", "r²SCAN+rVV10 single point with band energies, 2 runs (52 atoms, 16 k-points): 13 s (bands at 4 k-points) and 15 s (bands at 45 k-points) on 16 vCPUs.", "Together these used 51 vCPU-minutes."]}}